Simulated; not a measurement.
{"title": "Co-reactant's ligand exchange, on α-cristobalite SiO₂(101) with 4.9 single silanols per nm²: first SiH₂(NEt₂)₂ binds at O–H and loses NEt₂ as HNEt₂; and in this step H₂O replaces the grafted group's NEt₂ with OH, releasing HNEt₂", "sort": "co-reactant's ligand exchange", "process": "Steps of this sort occur in a co-reactant's half-cycle of atomic layer deposition. These molecules and this surface are one of many combinations that were calculated for comparison, and need not be a working process.", "equation": "O–SiH₂(NEt₂)* + H₂O → O–SiH₂(OH)* + HNEt₂", "notation": "A star marks what is bound to the surface. The atoms before a grafted atom count the surface's hydrogens that its ligands have taken, and it may be bonded to more. NEt₂ is diethylamido.", "surface": "α-cristobalite SiO₂(101) with 4.9 single silanols per nm², carrying the product of O–H* + SiH₂(NEt₂)₂ → O–SiH₂(NEt₂)* + HNEt₂. Its Si atom is bonded to one O of the face's own", "molecules": ["SiH₂(NEt₂)₂, bis(diethylamino)silane (BDEAS)", "H₂O, water", "HNEt₂, diethylamine"], "series": [{"series": "on several surfaces: first SiH₂(NEt₂)₂ binds at X–H and loses NEt₂ as HNEt₂; and in this step H₂O replaces the grafted group's NEt₂ with OH, releasing HNEt₂", "what_changes": "the surface", "here": "α-cristobalite SiO₂(101) with 4.9 single silanols per nm²"}, {"series": "on α-cristobalite SiO₂(101) with 4.9 single silanols per nm²: first SiH₂L₂ binds at O–H and loses L as HL; and in this step H₂O replaces the grafted group's L with OH, releasing HL", "what_changes": "the ligand L", "here": "NEt₂"}, {"series": "on α-cristobalite SiO₂(101) with 4.9 single silanols per nm²: first SiH₂(NEt₂)₂ binds at O–H and loses NEt₂ as HNEt₂; and in this step H₂O replaces the grafted group's L with OH, releasing HL", "what_changes": "which ligand L reacts", "here": "NEt₂"}, {"series": "on α-cristobalite SiO₂(101) with 4.9 single silanols per nm²: first SiH₂(NEt₂)₂ binds at O–H and loses NEt₂ as HNEt₂; and in this step HY replaces the grafted group's NEt₂ with Y, releasing HNEt₂", "what_changes": "the molecule HY", "here": "H₂O"}, {"series": "on α-cristobalite SiO₂(101) with 4.9 single silanols per nm²: first SiH₂(NEt₂)₂ binds at O–H and loses NEt₂ as HNEt₂; and in this step H₂O replaces the grafted group's NEt₂ with OH, releasing HNEt₂, with or without a helper, whose own adsorption counts in energies from the gas", "what_changes": "the helping molecule", "here": "none"}], "method": {"slab": "The slab was cut from the bulk crystal, with two sheets of tetrahedra. Its lowest layers are held at the bulk's places, and their cut bonds are capped with H. Its top was annealed with the learned potential PET-MAD-S 1.6, and r²SCAN+rVV10 then chose among several forms. The cell has r²SCAN+rVV10's own lattice constants. For this record DFT relaxed all but the 40 held atoms of the slab's 129 (Si₃₃C₄H₂₇NO₆₄), in a periodic cell of 12.86 by 12.86 Å at 99° (1.63 nm²) that is 27.5 Å high.", "dft": "Plane-wave PAW DFT in our DFT code, with a cutoff of 540 eV (around which the plane waves fade out), the Γ point alone, Gaussian smearing of 0.01 eV and a dipole correction. Each gas is one molecule in a box, at the same cutoff. Structures were converged on r²SCAN+rVV10's own forces, to 0.03 eV/Å unless a doubt says otherwise, by our optimiser, in which a learned potential only chooses the next point. Each energy is then a single point with a search for lower electronic states, magnetic ones included. The values in HSE06-D3(BJ), rev-vdW-DF2, RPBE and ωB97M-V are such single points on r²SCAN+rVV10's structures, and not those methods' own minima or saddles. RPBE has no dispersion term, so can put a state that dispersion binds, as it does a large adsorbed molecule, far too high.", "search": "Paths were searched with the potential PET-MAD (PET-MAD-S 1.6, learned from r²SCAN without spin), with D3(BJ) added. From 3 choices of reacting atoms it relaxed 219 poses with the bonds half made, tried to climb from 32 of them to saddles, and drove the bonds from 20 other starts, and found 45 paths, repeats included. The choices were of these sorts: at the grafted Si, with the molecule's hydrogen going straight to the NEt₂; at the grafted Si, with the molecule's proton passed on by an OH bonded to one Si. A second learned potential made 156 further searches for saddles and relaxed 200 poses of the adsorbed gas. 7 of the lowest paths were then tried in DFT. The record gives one that runs downhill from the gas if there is one, and otherwise the lowest, preferring those without side reactions. Each saddle has a negative curvature in DFT, and was followed down on both sides. A lower path, or another reaction altogether, may exist. Any barrier between the gas and the path's start wasn't searched for in DFT.", "clusters": "A value “on a cluster” is the slab's in ωB97M-V, plus the named method's less ωB97M-V's on C4H19NO3Si2, which is cut from each structure around the reacting atoms, with H on its 4 cut bonds. A gas is its own cluster. Those runs are our DFT code's, all-electron and scalar-relativistic, with the functionals in x2c-TZVPPall with added diffuse functions, and with no counterpoise correction. CCSD(T) is on restricted Hartree–Fock orbitals, with a frozen core and frozen natural orbitals, in x2c-TZVPPall, and MP2 adds the step to x2c-QZVPPall with diffuse functions, without extrapolating. Whatever the cluster leaves out, such as most of a molecule's binding by dispersion, stays the hybrid's. As a test of the cut, the change from r²SCAN+rVV10 to ωB97M-V in the reaction energy differs by 0.04 eV between cluster and slab, or 16% of that value.", "zero_point_terms": "They are harmonic, from the vibrations of 17 atoms at and around the reacting bonds, with all the others held. Each is for r²SCAN+rVV10's own states, and needn't suit a method whose value is between others. None is given for a value whose free molecule isn't wholly among those atoms.", "warnings": "The optimiser's points go through the program's interface for dynamics, which can warn of a trajectory's energy whenever the search jumps to an unrelated structure. A real change of electronic state at a given structure shows against its single point, and is then listed as a doubt."}, "known_errors": ["This sort of step missed our check against measurements. Against 4 measured apparent activation energies, of silanes with silica's OH and of water with Al–CH₃, with zero-point terms added, r²SCAN+rVV10 was off by 0.27 eV on average (31% of their mean size), and too low in 2. On the same structures the error was 0.26 eV (30%) in HSE06-D3(BJ), 0.28 eV (33%) in rev-vdW-DF2, 0.48 eV (56%) in RPBE. Of 5 differences over 0.3 eV between those cases, r²SCAN+rVV10 had the right sign in 3, and was off by 0.45 eV (55%) on average. One reference was measured in supercritical CO₂, and one is our slope through two measured rates. No barrier of a metal precursor, or on a nitride, was checked. As a rough test of energies, one molecule's ligand exchanges in r²SCAN+rVV10 released this share of a whole cycle's measured heat, which includes the film's condensation: 72% for Al₂O₃.", "In 97 random steps of this kind, searched with one potential, a second search with twice the tries found a path more than 0.1 eV lower, or one with no barrier, in 16, where barriers averaged 0.9 eV. Three slower ones hadn't ended, and neither search can find a mechanism that wasn't among its routes.", "On our structures, mostly of non-metals, VASP's single points repeated 133 of r²SCAN+rVV10's barriers to 0.008 eV on average (1% of their mean size), and 159 reaction energies to 0.012 eV (1%). A finer k-mesh moved such values by under 0.01 eV on average (under 1%), and by 0.17 eV at most.", "Energies are electronic ones, extrapolated to no smearing, with no zero-point, thermal or entropy terms and no spin–orbit coupling. They hold for this slab and coverage, and the slab's size wasn't varied for this case."], "doubts": ["Some of these results are doubtful; see the notes after them."], "reacting_bonds": {"site_and_mechanism": "at the grafted Si, with the molecule's proton passed on by an OH bonded to one Si", "bonds_to_form": ["Si112–O130", "H131–O98", "H102–N117"], "bonds_to_break": ["O130–H131", "O98–H102"], "bonds_free_to_break_or_stay": ["Si112–N117"]}, "outcome": "Two saddles were found on the path. The path's largest rise is from the path's end to the products apart.", "values": [{"quantity": "barrier, for a part of the step", "definition": "The energy of saddle 1 less that of the adsorbed complex. It's the path's largest rise from a minimum to a later saddle. The path itself starts 0.22 eV above the latter, and no barrier between those two was calculated.", "eV": {"r²SCAN+rVV10": 0.51, "CCSD(T) on a cluster": 0.66, "HSE06-D3(BJ)": 0.64, "rev-vdW-DF2": 0.52, "RPBE": 0.75, "ωB97M-V": 0.61}, "agreement": "The slab's 4 methods with dispersion span 0.13 eV, or 25% of r²SCAN+rVV10's value.", "zero_point_term_to_add_eV": {"r²SCAN+rVV10": -0.01}}, {"quantity": "saddle's energy from the gas, for a part of the step", "definition": "The energy of saddle 1 less that of the reactants apart. It's negative where the saddle lies below the gas's level.", "eV": {"r²SCAN+rVV10": -0.19, "CCSD(T) on a cluster": 0.02, "HSE06-D3(BJ)": -0.06, "rev-vdW-DF2": -0.12, "RPBE": 0.42, "ωB97M-V": -0.03}, "agreement": "The slab's 4 methods with dispersion agree on the sign, and span 0.16 eV, or 84% of r²SCAN+rVV10's value. RPBE, without dispersion, has the opposite sign to r²SCAN+rVV10.", "zero_point_term_to_add_eV": {"r²SCAN+rVV10": 0.12}}, {"quantity": "reverse barrier, for a part of the step", "definition": "The energy of saddle 1 less that of the path's end. It's the largest such rise on the way back from the path's end.", "eV": {"r²SCAN+rVV10": 0.94, "CCSD(T) on a cluster": 1.11, "HSE06-D3(BJ)": 1.05, "rev-vdW-DF2": 0.94, "RPBE": 1.28, "ωB97M-V": 1.07}, "agreement": "The slab's 4 methods with dispersion span 0.13 eV, or 14% of r²SCAN+rVV10's value.", "zero_point_term_to_add_eV": {"r²SCAN+rVV10": -0.01}}, {"quantity": "largest rise", "definition": "Each method's own largest rise from one state to a later one, between the reactants and the products, among the states that it calculated. In r²SCAN+rVV10 it's from the path's end to the products apart.", "eV": {"r²SCAN+rVV10": 0.88, "CCSD(T) on a cluster": 0.85, "HSE06-D3(BJ)": 0.9, "rev-vdW-DF2": 0.86, "RPBE": 0.75, "ωB97M-V": 0.85}, "agreement": "The slab's 4 methods with dispersion span 0.05 eV, or 6% of r²SCAN+rVV10's value."}, {"quantity": "adsorption energy", "definition": "The energy of the adsorbed complex less that of the reactants apart. It's negative where the gas binds, before it reacts. Only places near the reacting sites were searched.", "eV": {"r²SCAN+rVV10": -0.71, "CCSD(T) on a cluster": -0.64, "HSE06-D3(BJ)": -0.7, "rev-vdW-DF2": -0.64, "RPBE": -0.33, "ωB97M-V": -0.64}, "agreement": "The slab's 4 methods with dispersion agree on the sign, and span 0.07 eV, or 10% of r²SCAN+rVV10's value. RPBE, without dispersion, has the same sign as r²SCAN+rVV10.", "zero_point_term_to_add_eV": {"r²SCAN+rVV10": 0.12}}, {"quantity": "reaction energy", "definition": "The energy of the products apart less that of the reactants apart. It's negative where the step releases energy. The surface after was relaxed from this path's end, and may not be in its lowest form.", "eV": {"r²SCAN+rVV10": -0.26, "CCSD(T) on a cluster": -0.24, "HSE06-D3(BJ)": -0.21, "rev-vdW-DF2": -0.2, "RPBE": -0.77, "ωB97M-V": -0.26}, "agreement": "The slab's 4 methods with dispersion agree on the sign, and span 0.06 eV, or 23% of r²SCAN+rVV10's value. RPBE, without dispersion, has the same sign as r²SCAN+rVV10."}, {"quantity": "reaction energy to the lowest product found", "definition": "The same equation's energy, to the lowest product of a separate search over sites and conformers, which a learned potential proposed and DFT relaxed. No path to that product was calculated. This case's series take this value. Its route or site, before it relaxed: at the grafted Si, with the molecule's hydrogen going straight to the NEt₂. In it Si112 is bonded to H114, H113, O105 and O130; O130 is bonded to H132 and Si112.", "eV": {"r²SCAN+rVV10": -0.49, "HSE06-D3(BJ)": -0.45, "rev-vdW-DF2": -0.43, "RPBE": -0.91, "ωB97M-V": -0.47}, "agreement": "The slab's 4 methods with dispersion agree on the sign, and span 0.06 eV, or 12% of r²SCAN+rVV10's value. RPBE, without dispersion, has the same sign as r²SCAN+rVV10."}, {"quantity": "reaction energy before anything leaves", "definition": "The energy of the path's end less that of the reactants apart.", "eV": {"r²SCAN+rVV10": -1.13, "CCSD(T) on a cluster": -1.09, "HSE06-D3(BJ)": -1.11, "rev-vdW-DF2": -1.06, "RPBE": -0.85, "ωB97M-V": -1.1}, "agreement": "The slab's 4 methods with dispersion agree on the sign, and span 0.07 eV, or 6% of r²SCAN+rVV10's value. RPBE, without dispersion, has the same sign as r²SCAN+rVV10.", "zero_point_term_to_add_eV": {"r²SCAN+rVV10": 0.13}}, {"quantity": "desorption energy of what leaves", "definition": "The energy of the products apart less that of the path's end. It includes the surface's relaxation afterwards, and no barrier to it was searched for.", "eV": {"r²SCAN+rVV10": 0.88, "CCSD(T) on a cluster": 0.85, "HSE06-D3(BJ)": 0.9, "rev-vdW-DF2": 0.86, "RPBE": 0.08, "ωB97M-V": 0.85}, "agreement": "The slab's 4 methods with dispersion agree on the sign, and span 0.05 eV, or 6% of r²SCAN+rVV10's value. RPBE, without dispersion, has the same sign as r²SCAN+rVV10."}], "notes": ["Where two minima follow each other on the path, the saddle between them wasn't located. They can differ in conformation or in bonding.", "No rate is given, since the barrier or the vibrations that were calculated don't support one."], "states": {"about": "All of these are r²SCAN+rVV10's, unless a key names another method. An atom's number is its place in the cell, and a bonded neighbour is any atom within about 1.3 times the sum of the covalent radii, which at a saddle can be a mere contact. Energies count from the surface before the step, with any arriving gas far away. An imaginary wavenumber is from DFT's curvature along a direction that the optimiser's model gave, so its size is a lower limit. Stiff vibrations are the harmonic ones above 1300 cm⁻¹, of the atoms around the reacting bonds alone. A slab's gap and edges are those of the whole thin slab at its k-points, surface states and underside included, so they aren't the material's own. Where a molecule has no bound empty level, its LUMO is a state of its box. The dipole is the whole cell's, and is positive where its positive end is on top.", "in_order": [{"state": "the surface before the step", "is": "a minimum", "lengths_Å": {"H102–N117": 1.65, "O98–H102": 1.02, "Si112–N117": 1.75}, "bonded_neighbours_Å": {"O98": "H102 1.02, Si74 1.62", "H102": "O98 1.02", "Si112": "H114 1.48, H113 1.48, O105 1.63, N117 1.75", "N117": "C118 1.48, C116 1.48, Si112 1.75"}, "bader_charges_e": {"O98": -1.52, "H102": 0.63, "Si112": 3.05, "N117": -1.5}, "gap_eV": {"r²SCAN+rVV10": 5.18, "HSE06-D3(BJ)": 6.03}, "band_edges_from_the_vacuum_eV": {"r²SCAN+rVV10": {"highest_filled": -6.22, "lowest_empty": -1.04}, "HSE06-D3(BJ)": {"highest_filled": -6.9, "lowest_empty": -0.87}}, "dipole_e_Å": 0.4}, {"state": "the arriving gas", "is": "a molecule of H₂O", "lengths_Å": {"O130–H131": 0.96}, "stiff_vibrations_per_cm": [1642, 3811, 3913], "bonded_neighbours_Å": {"O130": "H131 0.96, H132 0.96", "H131": "O130 0.96"}, "bader_charges_e": {"O130": -1.13, "H131": 0.57}, "homo_lumo_gap_eV": {"r²SCAN+rVV10": 7.22, "HSE06-D3(BJ)": 7.97}}, {"state": "the adsorbed complex", "is": "a minimum off the path, the lowest that was found with the gas whole, which may lie at another site", "energy_eV": -0.71, "lengths_Å": {"O130–H131": 0.97, "O130–H104": 1.66, "H132–O106": 1.81}, "bonded_neighbours_Å": {"H104": "O100 1.00", "O106": "H109 0.96, Si82 1.64", "O130": "H131 0.97, H132 0.97", "H131": "O130 0.97", "H132": "O130 0.97"}, "bader_charges_e": {"H104": 0.66, "O106": -1.43, "O130": -1.22, "H131": 0.61, "H132": 0.62, "sum over the atoms from the gas": 0.01}, "gap_eV": {"r²SCAN+rVV10": 5.16, "HSE06-D3(BJ)": 6.01}, "dipole_e_Å": 0.34}, {"state": "the path's start", "is": "a minimum", "energy_eV": -0.48, "lengths_Å": {"Si112–O130": 3.24, "H131–O98": 1.79, "H102–N117": 1.67, "O130–H131": 0.98, "O98–H102": 1.02, "Si112–N117": 1.76}}, {"state": "intermediate 1", "is": "a minimum", "energy_eV": -0.41, "lengths_Å": {"Si112–O130": 3.1, "H131–O98": 1.57, "H102–N117": 1.15, "O130–H131": 1.01, "O98–H102": 1.39, "Si112–N117": 1.82}}, {"state": "saddle 1", "is": "a saddle", "energy_eV": -0.19, "lengths_Å": {"Si112–O130": 2.2, "H131–O98": 1.25, "H102–N117": 1.06, "O130–H131": 1.16, "O98–H102": 1.63, "Si112–N117": 1.87}, "angles_deg": {"H131–O130–Si112": 106, "N117–Si112–O130": 79, "O130–H131–O98": 168, "H102–O98–H131": 73, "O98–H102–N117": 166, "Si112–N117–H102": 107}, "imaginary_wavenumber_per_cm": 228, "bonded_neighbours_Å": {"O98": "H131 1.25, Si74 1.59", "H102": "N117 1.06", "Si112": "H114 1.48, H113 1.49, O105 1.64, O130 2.20, N117 1.87", "N117": "H102 1.06, C116 1.50, C118 1.50, Si112 1.87", "O130": "H132 0.97, H131 1.16, Si112 2.20", "H131": "O130 1.16, O98 1.25"}, "bader_charges_e": {"O98": -1.55, "H102": 0.51, "Si112": 3.06, "N117": -1.36, "O130": -1.29, "H131": 0.64}, "gap_eV": {"r²SCAN+rVV10": 5.92, "HSE06-D3(BJ)": 6.8}, "dipole_e_Å": 0.62}, {"state": "intermediate 2", "is": "a minimum", "energy_eV": -0.73, "lengths_Å": {"Si112–O130": 1.71, "H131–O98": 0.98, "H102–N117": 1.02, "O130–H131": 1.78, "O98–H102": 2.13, "Si112–N117": 2.13}, "bonded_neighbours_Å": {"O98": "H131 0.98, Si74 1.62", "H102": "N117 1.02", "Si112": "H113 1.47, H114 1.47, O105 1.71, O130 1.71, N117 2.13", "N117": "H102 1.02, C116 1.48, C118 1.49, Si112 2.13", "O130": "H132 0.96, Si112 1.71", "H131": "O98 0.98"}, "bader_charges_e": {"O98": -1.49, "H102": 0.4, "Si112": 3.08, "N117": -1.16, "O130": -1.41, "H131": 0.64}, "gap_eV": {"r²SCAN+rVV10": 5.57, "HSE06-D3(BJ)": 6.4}, "dipole_e_Å": 0.45}, {"state": "saddle 2", "is": "a saddle", "energy_eV": -0.58, "lengths_Å": {"Si112–O130": 1.7, "H131–O98": 0.97, "H102–N117": 1.02, "O130–H131": 1.81, "O98–H102": 2.15, "Si112–N117": 2.3}, "angles_deg": {"H131–O130–Si112": 99, "N117–Si112–O130": 85, "O130–H131–O98": 159, "H102–O98–H131": 79, "O98–H102–N117": 146, "Si112–N117–H102": 97}, "imaginary_wavenumber_per_cm": 249, "bonded_neighbours_Å": {"O98": "H131 0.97, Si74 1.62", "H102": "N117 1.02", "Si112": "H113 1.47, H114 1.47, O105 1.68, O130 1.70, N117 2.30", "N117": "H102 1.02, C116 1.47, C118 1.47, Si112 2.30", "O130": "H132 0.96, Si112 1.70", "H131": "O98 0.97"}, "bader_charges_e": {"O98": -1.49, "H102": 0.39, "Si112": 3.07, "N117": -1.12, "O130": -1.43, "H131": 0.64}, "gap_eV": {"r²SCAN+rVV10": 5.2, "HSE06-D3(BJ)": 5.95}, "dipole_e_Å": 0.57}, {"state": "intermediate 3", "is": "a minimum", "energy_eV": -0.67, "lengths_Å": {"Si112–O130": 1.69, "H131–O98": 0.97, "H102–N117": 1.02, "O130–H131": 1.8, "O98–H102": 2.3, "Si112–N117": 2.47}}, {"state": "the path's end", "is": "a minimum", "energy_eV": -1.13, "lengths_Å": {"Si112–O130": 1.66, "H131–O98": 1.03, "H102–N117": 1.02, "O130–H131": 3.6, "O98–H102": 3.13, "Si112–N117": 4.99}, "bonded_neighbours_Å": {"O98": "H131 1.03, Si74 1.60", "H102": "N117 1.02", "Si112": "H113 1.47, H114 1.48, O105 1.63, O130 1.66", "N117": "H102 1.02, C118 1.47, C116 1.47", "O130": "H132 0.96, Si112 1.66", "H131": "O98 1.03"}, "bader_charges_e": {"O98": -1.52, "H102": 0.38, "Si112": 3.1, "N117": -1.06, "O130": -1.43, "H131": 0.62}, "gap_eV": {"r²SCAN+rVV10": 5.05, "HSE06-D3(BJ)": 5.92}, "dipole_e_Å": 0.42}, {"state": "the surface after the step", "is": "a minimum", "lengths_Å": {"Si112–O130": 1.66, "H131–O98": 0.96, "O130–H131": 3.49}, "stiff_vibrations_per_cm": [2241, 2277, 3843, 3869], "bonded_neighbours_Å": {"O98": "H131 0.96, Si74 1.63", "Si112": "H113 1.47, H114 1.48, O105 1.63, O130 1.66", "O130": "H132 0.96, Si112 1.66", "H131": "O98 0.96"}, "bader_charges_e": {"O98": -1.44, "Si112": 3.1, "O130": -1.43, "H131": 0.61}, "gap_eV": {"r²SCAN+rVV10": 6.64, "HSE06-D3(BJ)": 7.53}, "band_edges_from_the_vacuum_eV": {"r²SCAN+rVV10": {"highest_filled": -7.89, "lowest_empty": -1.25}, "HSE06-D3(BJ)": {"highest_filled": -8.65, "lowest_empty": -1.12}}, "dipole_e_Å": 0.23}, {"state": "the leaving gas", "is": "a molecule of C₄H₁₁N", "lengths_Å": {"H102–N117": 1.02}, "bonded_neighbours_Å": {"H102": "N117 1.02", "N117": "H102 1.02, C118 1.46, C116 1.46"}, "bader_charges_e": {"H102": 0.33, "N117": -1.04}, "homo_lumo_gap_eV": {"r²SCAN+rVV10": 5.15, "HSE06-D3(BJ)": 5.58}}]}, "structures": {"about": "Positions in Å of the reacting groups and the atoms that hold them, with the vacuum along +z. The slab is periodic in its plane, so two bonded atoms may be printed a cell apart. The minima and saddles are r²SCAN+rVV10's.", "the path's start": "Si74 1.22 10.63 12.45; O98 1.45 11.23 13.93; H102 2.04 10.77 14.62; O105 4.81 11.57 14.18; Si112 4.60 10.93 15.66; H113 5.60 9.86 15.84; H114 4.80 12.01 16.65; C115 1.40 8.33 15.82; C116 2.84 8.80 15.78; N117 2.99 10.28 15.91; C118 2.26 10.85 17.07; C119 2.69 10.27 18.42; H120 0.78 8.84 15.08; H121 0.94 8.46 16.80; H122 1.37 7.26 15.58; H123 3.42 8.29 16.56; H124 3.30 8.52 14.84; H125 2.42 11.92 17.06; H126 1.19 10.69 16.92; H127 2.50 9.20 18.49; H128 3.76 10.44 18.59; H129 2.14 10.76 19.22; O130 2.58 13.41 15.19; H131 2.21 12.69 14.65; H132 3.37 13.69 14.71", "saddle 1": "Si74 1.20 10.62 12.44; O98 1.25 11.23 13.90; H102 2.12 10.66 15.16; O105 4.85 11.67 14.24; Si112 4.23 11.65 15.75; H113 5.19 10.70 16.39; H114 4.29 12.83 16.64; C115 1.85 8.21 16.03; C116 3.08 9.09 16.06; N117 2.73 10.55 16.01; C118 1.88 11.02 17.16; C119 2.52 10.78 18.51; H120 1.19 8.48 15.20; H121 1.27 8.26 16.95; H122 2.16 7.18 15.88; H123 3.70 8.91 16.94; H124 3.70 8.90 15.19; H125 1.71 12.08 16.99; H126 0.92 10.52 17.08; H127 2.61 9.72 18.74; H128 3.51 11.23 18.58; H129 1.89 11.23 19.28; O130 2.64 12.91 14.90; H131 1.94 12.18 14.32; H132 3.14 13.34 14.20", "saddle 2": "Si74 1.09 10.58 12.36; O98 0.81 11.12 13.87; H102 1.48 9.86 15.47; O105 5.04 11.79 14.34; Si112 3.83 10.99 15.19; H113 3.36 10.11 14.11; H114 4.61 10.59 16.37; C115 1.49 7.28 16.37; C116 2.60 8.28 16.08; N117 2.21 9.69 16.17; C118 1.64 10.10 17.48; C119 2.60 9.88 18.63; H120 0.62 7.47 15.74; H121 1.17 7.31 17.41; H122 1.84 6.27 16.15; H123 3.46 8.12 16.74; H124 2.98 8.13 15.06; H125 1.39 11.15 17.39; H126 0.71 9.56 17.67; H127 2.80 8.82 18.81; H128 3.56 10.37 18.45; H129 2.17 10.29 19.55; O130 2.73 12.27 15.43; H131 1.40 11.72 14.34; H132 2.90 12.81 16.21", "the path's end": "Si74 1.20 10.62 12.36; O98 1.21 11.35 13.79; H102 -1.65 10.50 14.72; O105 4.84 11.70 14.25; Si112 3.97 11.93 15.61; H113 3.07 10.79 15.83; H114 4.94 12.10 16.73; C115 -1.30 8.30 16.33; C116 -0.35 9.17 15.52; N117 -0.81 10.55 15.28; C118 -1.10 11.36 16.47; C119 0.17 11.78 17.20; H120 -2.31 8.33 15.89; H121 -1.37 8.61 17.37; H122 -0.96 7.26 16.31; H123 0.63 9.21 16.00; H124 -0.19 8.73 14.54; H125 -1.63 12.25 16.13; H126 -1.77 10.83 17.16; H127 0.74 10.92 17.55; H128 0.81 12.37 16.54; H129 -0.08 12.39 18.07; O130 3.05 13.30 15.53; H131 0.41 11.12 14.40; H132 3.50 14.12 15.78"}, "notes_on_the_results": {"doubts": ["O98–H102 parted between the path's start and intermediate 1, where no saddle was located, so the saddles given are those of other parts of the step."]}, "run_times": ["search for the lowest product with the learned potential PET-MAD and D3(BJ), 2 runs (132 to 145 atoms): 450 to 860 s each on 16 vCPUs (AMD EPYC, Intel Xeon).", "first guesses at the step's saddles with the learned potential PET-MAD and D3(BJ), 2 runs (132 to 145 atoms): 593 to 676 s each on 16 vCPUs (AMD EPYC).", "relaxations with a learned potential, and not DFT, 3 runs (116 to 132 atoms): 42 to 62 s each on one shared H100.", "checks of the proposed structures with the learned potential PET-MAD and D3(BJ), 3 runs (132 to 145 atoms): 92 to 240 s each on 8 vCPUs (AMD EPYC, Intel Xeon).", "r²SCAN+rVV10 relaxation in our DFT code, with the learned potential PET-MAD choosing the steps, 15 runs (112 to 132 atoms): 32 to 138 s each on 16 vCPUs (AMD EPYC, Intel Xeon).", "r²SCAN+rVV10 single point in our DFT code, with a search for lower electronic states, 22 runs (112 to 132 atoms): 43 to 110 s each on 16 vCPUs (AMD EPYC, Intel Xeon).", "r²SCAN+rVV10 relaxation of a molecule in our DFT code, with the learned potential PET-MAD choosing the steps (33 atoms): 34 s on 16 vCPUs (AMD EPYC).", "r²SCAN+rVV10 single point of a molecule in our DFT code, with a search for lower electronic states (33 atoms): 33 s on 16 vCPUs (AMD EPYC).", "search for the step's paths with the learned potential PET-MAD and D3(BJ) (132 atoms): 4,414 s on 16 vCPUs (AMD EPYC).", "searches for saddles and their ends with a learned potential, and not DFT, 3 runs (132 atoms): 24 to 180 s each on one shared H100.", "turning groups about their bonds, with no energies: 2 s on 4 vCPUs (AMD EPYC).", "r²SCAN+rVV10 relaxation of a molecule in our DFT code, with the learned potential PET-MAD choosing the steps, 3 runs (3 to 16 atoms): 12 to 35 s each on 8 vCPUs (AMD EPYC).", "r²SCAN+rVV10 single point of a molecule in our DFT code, with a search for lower electronic states, 3 runs (3 to 16 atoms): 15 to 39 s each on 8 vCPUs (AMD EPYC).", "r²SCAN+rVV10 search for saddles and their ends in our DFT code, with the learned potential PET-MAD choosing the steps, 2 runs (132 atoms): 1,396 to 2,856 s each on 16 vCPUs (AMD EPYC).", "rev-vdW-DF2 single point in our DFT code, with a search for lower electronic states, 2 runs (116 to 129 atoms): 41 to 43 s each on 16 vCPUs (AMD EPYC).", "RPBE single point in our DFT code, with a search for lower electronic states, 2 runs (116 to 129 atoms): 23 to 45 s each on 16 vCPUs (AMD EPYC).", "HSE06-D3(BJ) single point in our DFT code, with a search for lower electronic states, 2 runs (116 to 129 atoms): 13 to 21 s each on one H200.", "ωB97M-V single point in our DFT code, with a search for lower electronic states, 2 runs (116 to 129 atoms): 26 to 30 s each on one H200.", "rev-vdW-DF2 single point of a molecule in our DFT code, with a search for lower electronic states, 2 runs (3 to 16 atoms): 11 to 27 s each on 8 vCPUs (AMD EPYC).", "RPBE single point of a molecule in our DFT code, with a search for lower electronic states, 2 runs (3 to 16 atoms): 6 to 23 s each on 8 vCPUs (AMD EPYC).", "HSE06-D3(BJ) single point of a molecule in our DFT code, with a search for lower electronic states, 2 runs (3 to 16 atoms): 12 to 36 s each on 8 vCPUs (AMD EPYC).", "ωB97M-V single point of a molecule in our DFT code, with a search for lower electronic states, 2 runs (3 to 16 atoms): 34 to 112 s each on 8 vCPUs (AMD EPYC).", "rev-vdW-DF2 single points on 6 structures in our DFT code, with a search for lower electronic states (132 atoms): 315 s on 16 vCPUs (AMD EPYC).", "RPBE single points on 6 structures in our DFT code, with a search for lower electronic states (132 atoms): 202 s on 16 vCPUs (AMD EPYC).", "HSE06-D3(BJ) single points on 6 structures in our DFT code, with a search for lower electronic states (132 atoms): 74 s on one H200.", "ωB97M-V single points on 6 structures in our DFT code, with a search for lower electronic states (132 atoms): 150 s on one H200.", "r²SCAN+rVV10 force constants by finite differences in our DFT code, 7 runs (116 to 132 atoms): 584 to 998 s each on 16 vCPUs (AMD EPYC).", "r²SCAN+rVV10 force constants by finite differences in our DFT code, 2 runs (3 to 16 atoms): 35 to 225 s each on 8 vCPUs (AMD EPYC).", "single points of a molecule or a capped cluster in HSE06-D3(BJ), ωB97M-V, r²SCAN+rVV10, in a triple-zeta basis, in our DFT code, 9 runs (3 to 29 atoms): 4 to 29 s each on 8 vCPUs (AMD EPYC, Intel Xeon).", "CCSD(T) of a molecule or a capped cluster in a triple-zeta basis, with MP2 in a quadruple-zeta one, in our DFT code (26 atoms): 261 s on 16 vCPUs (AMD EPYC).", "CCSD(T) of a molecule or a capped cluster in a triple-zeta basis, with MP2 in a quadruple-zeta one, in our DFT code, 3 runs (3 to 16 atoms): 4 to 52 s each on 8 vCPUs (AMD EPYC, Intel Xeon).", "CCSD(T) of a molecule or a capped cluster in a triple-zeta basis, with MP2 in a quadruple-zeta one, in our DFT code, 5 runs (29 atoms): 126 to 197 s each on 32 vCPUs (AMD EPYC)."]}